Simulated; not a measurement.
{"formula": "La", "space_group": "P6_3/mmc", "property": "relaxed structure and ground state", "method": {"name": "B3LYP", "program": "dft", "in_general": "The crystal is relaxed with density functional theory in a plane-wave PAW code, using B3LYP, a hybrid functional that was fitted to molecules, with a fifth of exact exchange, with spin. DFT starts from a learned potential's guess (PET-MAD or PET-OMat) where that lies near the starting structure, and from the starting structure too where the guess goes far. A few collinear magnetic orders are tried wherever a moment survives, and the relaxation keeps the starting symmetry unless such an order lowers it. All this is at 0 K, for perfectly ordered crystals, without zero-point energy, spin–orbit coupling, a Hubbard U or long-range dispersion forces. Here r²SCAN relaxes each crystal first and searches its magnetic orders. B3LYP then relaxes it again on a coarser k-mesh, and its energy is corrected to the usual mesh by the change that r²SCAN shows between the two. In HSE06, where we tested it, that leaves an error of about 2 meV per atom in an insulator, and up to 20 in a metal. Where both functionals give a crystal no moments and a gap of over 0.15 eV, and r²SCAN shows that the coarser mesh displaces its structure, that is corrected in the same way."}, "notes": ["Formation energy: 0.000 eV per atom, from double hcp La (space group P6_3/mmc).", "B3LYP began from r²SCAN's result, and ran on a coarser k-mesh. Its energy is corrected to the usual mesh by the change that r²SCAN shows between the two, which in a metal leaves it uncertain by 5 to 20 meV per atom."], "structure": {"cell": {"a": 3.877, "c": 12.492}, "sites": [["La", "2a", 0, 0, 0], ["La", "2c", "1/3", "2/3", 0.25]], "relaxed_in": "B3LYP", "starting_structure": "a measured one from the Crystallography Open Database", "before_relaxation": {"space_group": "P6_3/mmc", "cell": {"a": 3.77, "c": 12.159}, "sites": [["La", "2a", 0, 0, 0], ["La", "2c", "1/3", "2/3", 0.25]]}}, "values": {"volume_Å3_per_atom": 40.65, "density_g_per_cm3": 5.67, "formation_energy_eV_per_atom": 0.0, "band_gap_eV": 0.0, "magnetic_order": "none"}, "measured": ["Measured at an unlisted temperature: a = 3.770 Å and c = 12.159 Å (Wyckoff, Crystal Structures, volume 1, 1963; COD 9008525). The relaxed volume is 8.7% larger."], "notes_on_the_results": {"notes": ["Relaxed La: space group P6_3/mmc, 4 atoms in the primitive cell, 40.65 Å³ per atom, 5.67 g/cm³", "Neighbours: La1 has 12 La (6 at 3.84 and 6 at 3.88 Å) [cuboctahedron]. La2 has 12 La (6 at 3.84 and 6 at 3.88 Å) [anticuboctahedron].", "Magnetism: no moments. No lower state with moments came from a search in r²SCAN.", "r²SCAN had relaxed the crystal to 37.26 Å³ per atom.", "Band gap (B3LYP): none, so it is a metal."]}, "run_times": {"this_calculation": ["r²SCAN single point, 5 runs (4 atoms): from 2 s (192 k-points) to 23 s (243 k-points, spin-polarised, light settings) on 4 vCPUs, summing to 44 s.", "r²SCAN relaxation (4 atoms, 400 k-points, 5 steps): 11 s on 4 vCPUs (AMD EPYC).", "r²SCAN relaxation (4 atoms, 1,800 k-points, 4 steps): 9 s on 16 vCPUs (AMD EPYC).", "B3LYP relaxation (4 atoms, 192 k-points, 5 steps): 2.0 min on 16 vCPUs (Intel Xeon).", "Together these used 38 vCPU-minutes."]}}